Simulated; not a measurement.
{"fragment": "CF3C(O)CC(CF3)O", "formula": "C5O2F6", "face": "Rh(111)", "about": "Part of a network of reactions for the thermal atomic layer deposition of Rh on itself. The slab was cut from the crystal at rev-vdW-DF2's lattice (a = 3.811 Å), and is 6.6 Å thick, with its lowest 50% of atoms held. In rev-vdW-DF2's tests of this slab with Cl, CO and an adatom, a finer k-mesh than the energies' moved an energy of adsorption by up to 0.01 eV (0.6%), a wider cell (where the site was the same) by 0.04 eV (2.1%), and more held layers by 0.06 eV (3.0%), where the percentages are of those energies' mean size. The clean slab has no moment in rev-vdW-DF2, but r²SCAN+rVV10 has a magnetic state that is 3 meV an atom lower, which isn't used.", "method": "Plane-wave PAW DFT. rev-vdW-DF2 made the structures and vibrations, from starts that learned potentials proposed, and r²SCAN+rVV10, optB88-vdW and RPBE are single points on those structures. optB88-vdW is close kin to rev-vdW-DF2, so their agreement shows little, and RPBE has no dispersion, so it binds large fragments too weakly. A star marks what is adsorbed. Each fragment is alone in its cell on a clean face, where a film that grows is crowded and rough. Energies are electronic, with no zero-point energy unless they say so. The slab is Rh100, with its lowest 50 atoms held, in a cell of 1.57 nm² by 25 Å, with a dipole correction. Its k-mesh is 2×2 shifted for structures and 3×3 for energies, which are extrapolated from a Gaussian smearing of 0.2 eV. Each energy had a search for lower electronic states. rev-vdW-DF2's also tested for a magnet, and the other methods have spin only where it found one. Free molecules and solids were relaxed in rev-vdW-DF2 too, in cells and meshes of their own, and each method has one cutoff for them and the slab. Atoms count as bonded within 1.22 times the sum of their covalent radii plus 0.1 Å, and hollows of different stacking aren't told apart. Wavenumbers are with the slab held still, so by the reduced mass the stretch of a bond to one of its atoms is too low, by up to about half where that atom is much the lighter.", "search": "The learned potential PET-MAD relaxed 112 starts, which were made by docking it at random sites. It then tried 96 changes to the lowest. Another learned potential relaxed 144 more starts. DFT relaxed 4 of the proposed structures.", "known_errors": ["Against 9 binding energies of H, O and small molecules on Ru, Rh and Ir, derived from measurements, the mean absolute error was 0.33 eV (29% of the mean size) in rev-vdW-DF2, 0.49 (43%) in r²SCAN+rVV10, 0.33 (29%) in optB88-vdW and 0.29 (25%) in RPBE. In rev-vdW-DF2, all of them were too strong. RPBE's error is mostly that of NH₃ and two alkanes, which it binds too weakly or not at all. In rev-vdW-DF2, 7 differences between them of over 0.2 eV (0.61 on average) were 25% off, and 100% had the right sign. So rev-vdW-DF2 missed our pass mark (0.2 eV and 25%, with differences under 50% off and 85% right in sign). Trends between faces are barely tested. No measured case had a halogen, a precursor or a large ligand, or was on Mo or a compound.", "A random 75 early fragments were searched again, about three times as hard and from another seed. In rev-vdW-DF2 that found a state over 0.1 eV lower (3% of a mean formation energy) in 6 of them, by at most 0.8 eV. The larger ones among them had had about 50 to 65 starts on PET-MAD, where later ones have 112."], "first_starts_that_became_something_else_on_PET-MAD": {"CF2C(O)CC(CF3)O* + F*": 2}, "formation_energy_eV": {"reaction": "2 H2O(g) + 5 CH4(g) + 6 HF(g) → CF3C(O)CC(CF3)O* + 15 H2(g)", "rev-vdW-DF2": 9.01, "r²SCAN+rVV10": 9.41, "optB88-vdW": 8.67, "RPBE": 12.09, "range": "3.42 eV, 35% of their mean size (0.74 eV without RPBE)", "signs": "agree"}, "in_rev-vdW-DF2": {"bonded": "O to 1 Rh (×2); C to 2 Rh", "bonds_to_the_slab_Å": {"O1–Rh(s)": [2.07], "C3–Rh(s)": [2.13, 2.13], "O5–Rh(s)": [2.07]}, "own_bonds_Å": {"O1–C2": 1.27, "C2–C3": 1.43, "C3–C4": 1.43, "C4–O5": 1.27, "C4–C6": 1.55, "C6–F7": 1.35, "C6–F8": 1.34, "C6–F9": 1.36, "C2–C10": 1.55, "C10–F11": 1.36, "C10–F12": 1.34, "C10–F13": 1.35}, "bader_charge_e": -0.83, "bader_charges_e": {"O1": -1.03, "C2": 0.82, "C3": -0.22, "C4": 0.82, "O5": -1.03, "C6": 1.77, "F7": -0.62, "F8": -0.61, "F9": -0.62, "C10": 1.77, "F11": -0.62, "F12": -0.61, "F13": -0.62}, "work_function_eV": {"clean": 5.42, "with_it": 5.7}, "d_band_centre_of_the_bonded_atoms_when_clean_eV": -1.77, "largest_move_of_a_slab_atom_Å": 0.13, "wavenumbers_cm-1": "20 36 48 54 59 83 106 133 149 168 177 236 253 283 332 414 446 464 477 485 495 566 577 614 659 684 696 750 837 1054 1063 1097 1123 1135 1143 1236 1302 1425 1436", "poses_and_their_eV_above_it_on_the_structures_mesh": [["O to 1 Rh (×2); C to 2 Rh", 0.0], ["O to 2 Rh; C to 1 Rh; C to 2 Rh; O to 1 Rh", 0.04], ["O to 1 Rh (×2); C to 1 Rh (×2); C to 3 Rh", 0.07]], "structure_Å": "O1 0.00 0.00 2.08; C2 0.20 -1.19 2.47; C3 -0.23 -2.37 1.79; C4 -0.67 -3.55 2.47; O5 -0.48 -4.74 2.07; C6 -1.57 -3.47 3.72; F7 -1.70 -2.21 4.18; F8 -1.08 -4.24 4.71; F9 -2.80 -3.94 3.41; C10 1.11 -1.27 3.73; F11 2.34 -0.80 3.42; F12 0.61 -0.51 4.72; F13 1.25 -2.54 4.18; Rh(s) -0.22 0.03 0.03; Rh(s) 1.11 -2.38 0.13; Rh(s) -1.56 -2.35 0.13; Rh(s) -0.21 -4.78 0.02"}, "run_times": ["a search for a fragment's poses with the learned potential PET-MAD (113 atoms): 1,391 s on 16 vCPUs (Intel Xeon).", "relaxations with a learned potential, and not DFT (113 atoms): 20 s on one shared H100.", "rev-vdW-DF2 relaxation of a slab, 5 runs (100 to 113 atoms): 59 to 265 s each on 16 vCPUs (AMD EPYC, Intel Xeon).", "rev-vdW-DF2 single point on a slab, with a search for lower electronic states, 4 runs (100 to 113 atoms): 37 to 881 s each on 16 vCPUs (AMD EPYC).", "r²SCAN+rVV10 single point on a slab, with a search for lower electronic states, 2 runs (100 to 113 atoms): 352 to 775 s each on 16 vCPUs (AMD EPYC, Intel Xeon).", "optB88-vdW single point on a slab, with a search for lower electronic states, 2 runs (100 to 113 atoms): 75 to 182 s each on 16 vCPUs (AMD EPYC, Intel Xeon).", "RPBE single point on a slab, with a search for lower electronic states, 2 runs (100 to 113 atoms): 57 to 231 s each on 16 vCPUs (AMD EPYC, Intel Xeon).", "rev-vdW-DF2 force constants of an adsorbate by finite differences in the DFT code, 3 runs (113 atoms): 775 to 887 s each on 16 vCPUs (AMD EPYC)."]}